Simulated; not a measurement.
{"material": "amorphous SiO₂/largely crystalline HfO₂ with an oxide layer of 50% Lu and 50% P", "family": "dipole layers between amorphous silica and largely crystalline hafnia", "design": {"dopant": "P", "codopant": "Lu", "share": 50}, "added_cations_1e14_per_cm2": {"Lu": 3.63, "P": 3.63}, "method": "Learned potentials made this structure. NEP89 quenched the two films, and PET-MAD relaxed them, and then, with every mass set to 25 u, melted the middle of the stack at 5000 K, held it at 3200 K for 4.5 ps, cooled it to 1400 K in 9 ps and then to 100 K, and relaxed it. r²SCAN at 500 eV (PAW, Γ point, dipole correction) then relaxed it for up to 12 steps, towards 0.12 eV/Å. Atoms tagged 0 stayed where the potentials put them, and those tagged 2 moved as one body. The undoped stacks' and crystalline oxides' values were calculated beforehand in the DFT code, with the same PAW files. A threshold shift is the vacuum step of a blank, which is the same stack with a layer of HfO₂, less this stack's. In trials with P alone, no chain of bonds joined the silica to the hafnia in 3 of 16 cells. The shift of such a cell is that of two separate faces with the oxide between them, and not of a bonded gate stack.", "check_against_measurements": "This method missed its check: for six elements, differences between mean shifts were 0.32 V off, where 0.25 was allowed and predicting no change gives 0.44. That supports a large change's direction, and not its size. The other quantities are unchecked. No measured shift was compared for Lu. No measured shift was compared for P.", "limits": "There is no silicon channel, gate metal or fixed charge, and the layer was put at the interface by hand. The potentials have no explicit long-range electrostatics. PET-MAD's energies favour large dipoles more than r²SCAN's do, so it probably exaggerates differences between layers. The slab's free faces can set its gap. The melt's height is fixed by an assumed volume for each oxide, which the added thickness mostly repeats.", "note": "This is one small glass. Its step scatters from glass to glass by 0.6 to 1.2 V, depending on the layer, so only the mean of many is a prediction. A state's shares are as the DFT code divides it among the atoms, and another division would give other shares.", "zero_of_the_shifts": "The blank only adds HfO₂ to HfO₂, which should shift nothing, yet its vacuum step lies 0.26 ± 0.05 V from that of the stack with no layer, for an unknown cause. So the zero of these shifts is unsure by about that much, and those from the blank were mostly more negative than the measured ones.", "threshold_shift_of_all_cells_V": {"mean": -0.295, "standard_error": 0.094, "cells": 126, "mean_from_the_stack_with_no_layer": -0.034}, "r2SCAN": {"vacuum_step_hafnia_less_silica_eV": -1.852, "slab_gap_eV": 3.869, "highest_filled_state_shares": {"O": 0.94, "Si": 0.03, "Hf": 0.0, "P": 0.0, "Lu": 0.02}, "lowest_empty_state_shares": {"O": 0.47, "Si": 0.0, "Hf": 0.53, "P": 0.0, "Lu": 0.0}, "threshold_shift_V": 0.175, "largest_force_left_eV_per_angstrom": 0.113, "dopants": {"Lu": {"effective_coordination_number": 4.74, "oxygen_bond_angstrom": 2.201, "share_of_its_oxygens_on_Si": 0.29, "share_of_its_oxygens_on_Hf": 0.38}, "P": {"effective_coordination_number": 3.93, "oxygen_bond_angstrom": 1.54, "share_of_its_oxygens_on_Si": 0.0, "share_of_its_oxygens_on_Hf": 0.56}}, "Si_O_Si_bridges": 46, "oxygens_on_one_Si": 4, "O_O_bonds": 0}, "structure_from_the_learned_potentials": {"cell_angstrom": [10.5, 10.5, 30.0], "elements": "O O O O Si O O Si Si Si O O Si O O O O Si Si O O O O O Si Si O Si O O O O O Si Si Si O Si Si Si Si O O O O O O Si O O O O O O O O O O Si Si Si O O Si O O Si O O O Si O O O Hf O O Hf O O O Hf O O Hf O Hf Hf O O O O Hf Hf Hf O O O Hf Hf O O O O O O O Hf Hf Hf Hf O O Hf Hf O O O O Hf O O Hf Hf O Hf O Hf O O O Hf O O O O O O Hf O O O O O P O P O O P Lu O Lu O O O O O Lu O O O O O O P Lu O", "tags": "010010111110011101101110100110101000000001110010011010100001000001101110212112121222212221121112211222222211111112221111121121121212121222221211111111111111111111111111", "positions_angstrom": [[6.782, 2.084, 7.638], [9.254, 8.349, 10.673], [2.41, 1.189, 8.435], [6.141, 0.869, 5.398], [1.338, 6.591, 12.157], [6.708, 7.78, 6.666], [5.544, 7.057, 12.65], [9.132, 1.171, 12.073], [0.127, 5.114, 9.906], [7.122, 6.535, 12.314], [2.421, 2.978, 12.149], [4.824, 8.987, 5.519], [7.979, 6.825, 7.084], [4.967, 2.224, 12.108], [4.549, 6.081, 10.226], [1.135, 6.194, 10.581], [10.348, 5.186, 8.32], [2.506, 0.368, 9.838], [8.524, 7.09, 9.962], [9.706, 1.882, 8.04], [1.373, 1.09, 10.715], [0.331, 7.82, 12.648], [9.185, 5.669, 10.403], [5.014, 4.557, 7.835], [5.264, 0.804, 11.334], [10.426, 5.354, 6.704], [1.465, 5.712, 6.252], [1.055, 2.504, 11.426], [2.137, 9.335, 9.469], [2.702, 5.34, 8.53], [0.514, 3.622, 10.379], [10.083, 3.88, 6.148], [7.918, 1.963, 12.754], [9.359, 0.531, 8.875], [7.016, 2.098, 6.025], [4.957, 0.007, 6.126], [5.346, 5.989, 5.576], [6.513, 0.741, 8.495], [1.21, 9.049, 8.158], [5.143, 7.518, 6.186], [9.977, 2.309, 6.494], [7.105, 6.846, 10.706], [9.376, 10.124, 12.628], [1.035, 5.307, 13.054], [9.336, 6.486, 6.209], [7.905, 10.429, 8.513], [3.855, 0.331, 10.676], [2.366, 6.455, 7.403], [0.948, 1.643, 6.159], [5.831, 10.221, 12.349], [6.165, 1.105, 10.018], [7.331, 5.355, 7.274], [9.97, 7.437, 16.233], [8.602, 1.874, 5.685], [3.968, 3.575, 10.073], [1.222, 7.476, 7.948], [6.362, 3.542, 5.625], [3.753, 7.246, 7.049], [2.174, 0.802, 6.839], [4.283, 6.287, 11.844], [5.979, 4.816, 6.555], [10.334, 9.829, 8.434], [5.356, 10.391, 7.724], [4.13, 4.898, 9.151], [1.809, 9.721, 6.811], [2.918, 7.079, 12.168], [3.92, 3.372, 11.699], [3.577, 0.885, 6.018], [9.204, 0.994, 10.438], [4.286, 4.767, 12.438], [9.434, 8.561, 12.268], [8.545, 7.534, 8.404], [7.612, 5.607, 22.775], [4.121, 1.339, 17.286], [2.361, 6.726, 23.072], [2.254, 6.915, 20.946], [7.232, 5.127, 19.671], [9.363, 1.475, 23.073], [4.13, 6.488, 19.235], [7.61, 8.133, 22.583], [0.47, 4.654, 19.187], [4.111, 4.142, 24.172], [4.102, 2.886, 22.589], [5.861, 8.099, 24.535], [2.36, 1.477, 23.073], [5.083, 9.241, 18.675], [5.863, 6.725, 23.067], [4.11, 9.392, 24.17], [2.364, 5.292, 24.602], [0.318, 1.864, 18.644], [2.467, 9.3, 19.988], [0.608, 8.133, 22.586], [9.12, 0.704, 19.069], [3.935, 9.802, 17.01], [3.868, 2.857, 20.458], [5.864, 5.291, 24.596], [0.609, 2.883, 22.591], [10.314, 9.513, 19.136], [2.321, 5.501, 19.239], [5.862, 1.475, 23.072], [9.362, 2.848, 24.544], [2.358, 8.099, 24.541], [5.861, 0.039, 24.598], [2.362, 0.041, 24.6], [4.11, 0.36, 22.78], [7.61, 2.883, 22.588], [2.318, 1.672, 20.906], [9.226, 5.612, 19.585], [6.018, 2.322, 17.501], [0.645, 2.98, 20.422], [3.936, 8.092, 20.394], [7.508, 6.657, 15.764], [0.862, 7.243, 18.744], [0.611, 9.388, 24.171], [7.612, 9.387, 24.169], [9.362, 0.038, 24.6], [1.595, 2.949, 15.835], [2.634, 8.049, 16.856], [7.742, 2.236, 18.763], [0.552, 8.778, 17.388], [9.514, 1.424, 20.872], [7.612, 0.358, 22.782], [1.986, 1.971, 17.39], [7.268, 3.254, 20.429], [9.36, 8.096, 24.538], [0.751, 8.324, 20.507], [9.591, 7.033, 20.886], [7.613, 4.141, 24.168], [5.747, 1.97, 21.0], [9.36, 5.29, 24.598], [2.715, 3.294, 18.708], [0.612, 4.14, 24.175], [5.981, 8.26, 20.642], [5.86, 2.85, 24.54], [5.389, 3.471, 19.041], [0.612, 0.356, 22.78], [0.613, 5.605, 22.782], [2.36, 2.85, 24.545], [9.363, 6.724, 23.069], [4.103, 8.135, 22.586], [9.236, 3.942, 20.716], [4.11, 5.609, 22.781], [1.875, 10.371, 17.062], [9.509, 5.129, 15.278], [8.203, 0.407, 15.986], [9.338, 10.368, 16.965], [3.172, 6.645, 16.322], [10.417, 2.134, 12.509], [7.081, 7.686, 18.429], [6.513, 8.786, 19.289], [6.218, 9.028, 13.932], [6.478, 3.748, 16.28], [7.845, 3.471, 14.23], [2.398, 5.553, 17.123], [7.463, 9.955, 19.46], [8.597, 1.787, 15.487], [8.066, 7.798, 12.94], [4.67, 6.601, 16.521], [6.336, 5.762, 17.64], [2.506, 4.308, 20.892], [8.744, 5.68, 17.583], [6.912, 0.581, 16.864], [4.752, 9.477, 15.366], [7.888, 9.855, 14.95], [2.684, 6.437, 14.912], [8.921, 6.275, 16.147], [1.2, 4.836, 15.033], [7.426, 5.134, 12.968]]}, "structure_after_r2SCAN": {"cell_angstrom": [10.5, 10.5, 30.0], "elements": "O O O O Si O O Si Si Si O O Si O O O O Si Si O O O O O Si Si O Si O O O O O Si Si Si O Si Si Si Si O O O O O O Si O O O O O O O O O O Si Si Si O O Si O O Si O O O Si O O O Hf O O Hf O O O Hf O O Hf O Hf Hf O O O O Hf Hf Hf O O O Hf Hf O O O O O O O Hf Hf Hf Hf O O Hf Hf O O O O Hf O O Hf Hf O Hf O Hf O O O Hf O O O O O O Hf O O O O O P O P O O P Lu O Lu O O O O O Lu O O O O O O P Lu O", "tags": "010010111110011101101110100110101000000001110010011010100001000001101110212112121222212221121112211222222211111112221111121121121212121222221211111111111111111111111111", "positions_angstrom": [[6.782, 2.084, 7.638], [9.265, 8.394, 10.646], [2.41, 1.189, 8.435], [6.141, 0.869, 5.398], [1.336, 6.67, 12.056], [6.708, 7.78, 6.666], [5.535, 7.065, 12.596], [9.126, 1.183, 12.04], [0.119, 5.154, 9.901], [7.116, 6.573, 12.228], [2.411, 2.973, 12.18], [4.824, 8.987, 5.519], [7.979, 6.825, 7.084], [4.974, 2.262, 12.116], [4.576, 6.081, 10.203], [1.116, 6.295, 10.485], [10.348, 5.186, 8.32], [2.485, 0.385, 9.842], [8.536, 7.127, 9.952], [9.706, 1.882, 8.04], [1.352, 1.125, 10.706], [0.356, 7.888, 12.608], [9.178, 5.704, 10.419], [5.014, 4.557, 7.835], [5.249, 0.842, 11.322], [10.426, 5.354, 6.704], [1.465, 5.712, 6.252], [1.045, 2.537, 11.426], [2.129, 9.349, 9.476], [2.702, 5.34, 8.53], [0.536, 3.677, 10.391], [10.083, 3.88, 6.148], [7.872, 1.96, 12.651], [9.359, 0.531, 8.875], [7.016, 2.098, 6.025], [4.957, 0.007, 6.126], [5.346, 5.989, 5.576], [6.513, 0.741, 8.495], [1.21, 9.049, 8.158], [5.143, 7.518, 6.186], [9.977, 2.309, 6.494], [7.088, 6.928, 10.64], [9.402, 10.155, 12.618], [0.993, 5.348, 12.881], [9.336, 6.486, 6.209], [7.905, 10.429, 8.513], [3.828, 0.388, 10.689], [2.366, 6.455, 7.403], [0.948, 1.643, 6.159], [5.801, 10.232, 12.315], [6.154, 1.125, 10.01], [7.331, 5.355, 7.274], [9.874, 7.456, 15.956], [8.602, 1.874, 5.685], [3.936, 3.584, 10.082], [1.222, 7.476, 7.948], [6.362, 3.542, 5.625], [3.753, 7.246, 7.049], [2.174, 0.802, 6.839], [4.269, 6.302, 11.801], [5.979, 4.816, 6.555], [10.334, 9.829, 8.434], [5.356, 10.391, 7.724], [4.13, 4.898, 9.151], [1.809, 9.721, 6.811], [2.92, 7.132, 12.076], [3.896, 3.389, 11.705], [3.577, 0.885, 6.018], [9.21, 1.003, 10.422], [4.232, 4.801, 12.435], [9.438, 8.596, 12.237], [8.545, 7.534, 8.404], [7.532, 5.679, 22.493], [4.026, 1.374, 17.118], [2.28, 6.798, 22.79], [2.181, 6.963, 20.661], [7.154, 5.206, 19.417], [9.282, 1.547, 22.791], [4.062, 6.497, 18.945], [7.53, 8.206, 22.301], [0.384, 4.693, 18.913], [4.03, 4.215, 23.89], [4.022, 2.958, 22.306], [5.781, 8.171, 24.252], [2.28, 1.55, 22.791], [5.021, 9.286, 18.478], [5.782, 6.797, 22.784], [4.03, 9.464, 23.887], [2.283, 5.364, 24.319], [0.219, 1.909, 18.388], [2.414, 9.301, 19.608], [0.527, 8.205, 22.303], [9.029, 0.745, 18.826], [3.798, 9.841, 16.861], [3.779, 2.911, 20.177], [5.784, 5.363, 24.313], [0.528, 2.956, 22.308], [10.248, 9.575, 18.9], [2.226, 5.534, 18.967], [5.782, 1.547, 22.789], [9.281, 2.92, 24.261], [2.278, 8.172, 24.259], [5.78, 0.111, 24.316], [2.282, 0.113, 24.317], [4.03, 0.432, 22.497], [7.53, 2.955, 22.305], [2.236, 1.718, 20.622], [9.153, 5.676, 19.307], [5.922, 2.355, 17.266], [0.553, 3.026, 20.142], [3.871, 8.104, 20.102], [7.396, 6.699, 15.515], [0.711, 7.268, 18.473], [0.53, 9.46, 23.888], [7.531, 9.46, 23.886], [9.282, 0.11, 24.318], [1.508, 2.978, 15.603], [2.537, 8.08, 16.676], [7.65, 2.281, 18.521], [0.432, 8.836, 17.128], [9.422, 1.482, 20.61], [7.531, 0.43, 22.499], [1.895, 2.003, 17.148], [7.189, 3.329, 20.161], [9.28, 8.168, 24.256], [0.674, 8.362, 20.22], [9.516, 7.083, 20.617], [7.532, 4.213, 23.886], [5.661, 2.031, 20.716], [9.28, 5.362, 24.315], [2.621, 3.357, 18.443], [0.531, 4.212, 23.892], [5.924, 8.181, 20.37], [5.78, 2.923, 24.257], [5.311, 3.557, 18.756], [0.531, 0.429, 22.498], [0.533, 5.677, 22.499], [2.28, 2.922, 24.263], [9.283, 6.796, 22.786], [4.022, 8.207, 22.303], [9.152, 4.008, 20.438], [4.03, 5.681, 22.498], [1.751, 10.415, 16.814], [9.388, 5.151, 15.031], [8.116, 0.423, 15.8], [9.252, 10.353, 16.759], [3.08, 6.712, 16.083], [10.385, 2.172, 12.492], [7.006, 7.74, 18.129], [6.452, 8.796, 19.049], [6.108, 8.968, 13.856], [6.39, 3.775, 16.046], [7.779, 3.503, 14.079], [2.331, 5.579, 16.859], [7.394, 9.962, 19.266], [8.546, 1.8, 15.339], [8.078, 7.799, 12.883], [4.579, 6.653, 16.247], [6.206, 5.781, 17.41], [2.419, 4.356, 20.625], [8.648, 5.706, 17.317], [6.838, 0.602, 16.685], [4.638, 9.536, 15.242], [7.791, 9.878, 14.772], [2.564, 6.54, 14.684], [8.809, 6.314, 15.889], [1.102, 4.888, 14.854], [7.378, 5.138, 12.81]]}, "run_times": ["melt and quench of 2 cells with the learned potential PET-MAD, 64 runs (168 atoms): 2,691 to 5,800 s each on 4 vCPUs (AMD EPYC, Intel Xeon).", "r²SCAN relaxation, 128 runs (168 atoms): 142 to 1,393 s each on 16 vCPUs (AMD EPYC, Intel Xeon).", "HSE06 single point, 4 runs (168 atoms): 432 to 876 s each on 16 vCPUs (AMD EPYC, Intel Xeon)."]}